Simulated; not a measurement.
{"formula": "Sc3Pd4Al", "space_group": "I4/mmm", "property": "orbital make-up of the electronic states", "method": {"name": "r²SCAN, with Löwdin's projections of the states", "program": "our DFT code", "known_error": "In our tests on 61 crystals, our DFT code and VASP agreed within 0.05 eV on a centre and 1 point on a share nine times in ten, but another choice of orbitals often changes a share by 10 to 60% of itself, and typically moves a centre by 0.1 eV, or by 0.3 for an early metal's d and 0.7 for a metal's p."}, "notes": ["Our DFT code projects the states on free atoms' orbitals, made orthogonal by Löwdin's method, and our own script averages over energy, so counts and shares are approximate.", "A shell's centre is the mean energy of the middle 80% of its filled states, over all its element's atoms, and its marks are the means around their 10% and 90% points. Its count includes its share of the bonds, so a formally empty shell has one too.", "Energies are from the Fermi level, and states are counted down to −12 eV, or −17 for Sc 3d and Al 3p. A shell may have gaps between its marks, so its centre is a mean and needn't be a level. Weight in a distant band can pull a mark far out, and the centre too.", "Densities of states are of both spins, and are converged to about 5%, except beside narrow peaks and in dips. Those at the Fermi level are averaged over about 0.1 eV, so beside a steep edge they take in its tail.", "The rest of the states lies in shells that aren't named, such as most elements' outer s, or in no orbital, as between the atoms. Most metals' empty p shells aren't projected on, so their neighbours' counts and shares take in part of that weight.", "The d shell of Sc is wide enough to take in part of the neighbours' states, so its weight in the filled states and at the Fermi level can be too high."], "structure": {"cell": {"a": 4.569, "c": 12.984}, "sites": [["Sc", "2a", 0, 0, 0], ["Sc", "4e", 0, 0, 0.2562], ["Pd", "8g", 0, 0.5, 0.1208], ["Al", "2b", 0, 0, 0.5]], "relaxed_in": "r²SCAN", "starting_structure": "a calculated one from the Alexandria database"}, "values": {"filled_shells": {"Sc 3d": {"electrons_per_atom": 1.7, "centre_eV": -2.63, "lower_mark_eV": -4.8, "upper_mark_eV": -0.3}, "Pd 4d": {"electrons_per_atom": 9.3, "centre_eV": -3.74, "lower_mark_eV": -4.8, "upper_mark_eV": -2.5}, "Al 3p": {"electrons_per_atom": 2.5, "centre_eV": -3.18, "lower_mark_eV": -5.4, "upper_mark_eV": -0.4}}, "states_at_the_fermi_level_per_eV_per_atom": 0.53, "mean_states_per_eV_per_atom_in_ranges_from_the_fermi_level": {"−1.5 to 0 eV": 0.46, "−0.3 to 0 eV": 0.5, "0 to 0.3 eV": 0.58, "0 to 1.5 eV": 0.82}, "shares_at_the_fermi_level_percent": {"Sc 3d": 44, "Pd 4d": 18, "Al 3p": 12, "the rest": 26}, "states_at_the_fermi_level_per_eV_per_atom_of_its_element": {"Sc 3d": 0.62, "Pd 4d": 0.19, "Al 3p": 0.51}}, "ground_state": {"method": "r²SCAN", "program": "our DFT code", "energy_above_hull_meV_per_atom": 26, "magnetic_order": "none"}, "notes_on_the_results": {"notes": ["Within 1.5 eV of the Fermi level the density of states, per eV and atom and averaged over about 0.1 eV, is highest (1.23) at +1.00 eV. It stays above half of that from +0.28 to +1.43 eV. Within 1.5 eV of the Fermi level it is lowest (0.23) at the lower end of that range."]}, "run_times": {"this_property": ["Our DFT code, r²SCAN single point with density of states (8 atoms, 8×8×8 k-mesh, 15×15×15 k-mesh for the density of states): 15 s on 16 vCPUs (AMD EPYC)."]}}